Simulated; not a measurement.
{"material": "amorphous Al₀.₅Si₀.₅N₁.₁₇ on 4H-SiC", "family": "amorphous insulators on GaN and silicon carbide", "design": {"channel": "4H-SiC", "host": "Al", "guest": "Si", "share": 0.5, "nitrogen": 1}, "what": "one periodic stack of partly crystallised Al₀.₅Si₀.₅N₁.₁₇ and 4H-SiC(0001), with two interfaces", "formula": "Al30C120H24N78Si150", "method": "Quenched from the melt with the learned potential PET-MAD, and partly relaxed in r²SCAN with the channel's inner planes held. The barriers use this stack's line-up, HSE06 edges for the channel, and dielectric-dependent PBE0 edges for the vibrating glass. The channel is two mirrored halves, whose backs are capped with hydrogen and face each other across a gap.", "check_against_measurements": {"summary": "Barriers for holes were compared with 18 photoemission values from three groups, mostly of simple oxides on GaN. A change of insulator within one group's values was 0.63 eV off, against 1.03 eV for predicting no change, but among the metal oxides alone it was hardly better than predicting no change. Barriers for electrons failed the same check (1.6 eV off, no better than no change), and oxynitrides, the interface's own dipole and the other properties are unchecked.", "properties": {"barrier for holes": {"bar": "missed, with an error in a change of 0.63 eV, where 0.5 was allowed and predicting no change gives 1.03", "least_change_taken_as_resolved": "0.65 eV"}}, "failed": {"barrier for electrons": "an error in a change of 1.63 eV, against a bar of 0.50 and 1.60 for predicting no change"}}, "known_limit": "Against 12 measured cases on GaN and SiC, ten of this method's conduction edges were within about 0.8 eV, as often high as low. MgO's was about 3 eV too low, and that of an oxide of Al and Ti 1.5 eV too high. So a change in the barrier for electrons between insulators was no better than predicting none.", "caveats": ["By our own rule, a cell is partly crystallised if its cations' strongest Bragg peak is over half a perfect crystal's. Glassy ones have 0.15 to 0.4 of it, and some lie between.", "The hybrid's gaps of these glasses can miss those of real films by about 2 eV either way. Silica's is 9.9 eV against a measured 8.9 (Afanas'ev and Stesmans, 2000), and MgO's barriers on GaN are 2.3 eV for holes and 0.1 for electrons, against a measured 1.2 and 2.8 (Supardan and colleagues, 2019)."], "quench_ps": 13.8, "partly_crystallised": true, "strongest_bragg_peak_of_the_cations": 0.523, "barriers_ev": {"electrons": 0.639, "holes": 0.487}, "r2scan_gap_at_one_k_point_ev": 1.927, "largest_force_left_ev_angstrom": 0.147, "structure_from_learned_potential": {"lattice_angstrom": [[9.228, 5.328, 0.0], [-9.228, 5.328, 0.0], [0.0, 0.0, 44.807]], "sites_fractional": [["Si", 0.0049, 0.5088, 0.6142], ["Si", 0.178, 0.8432, 0.6127], ["Si", 0.0048, 0.0106, 0.6115], ["Si", 0.1725, 0.3406, 0.6112], ["Si", 0.3398, 0.6744, 0.6104], ["Si", 0.3357, 0.172, 0.6091], ["Si", 0.5019, 0.5073, 0.61], ["Si", 0.6774, 0.8447, 0.6131], ["Si", 0.5087, 0.0102, 0.6103], ["Si", 0.6687, 0.3375, 0.6102], ["Si", 0.8283, 0.6636, 0.6165], ["Si", 0.8375, 0.1746, 0.6112], ["C", 0.1713, 0.6735, 0.598], ["C", 0.3398, 0.0065, 0.5964], ["C", 0.17, 0.1733, 0.5962], ["C", 0.336, 0.5072, 0.5966], ["C", 0.507, 0.8406, 0.5981], ["C", 0.5029, 0.3397, 0.5965], ["C", 0.6714, 0.6742, 0.5983], ["C", 0.8387, 0.0074, 0.5969], ["C", 0.6722, 0.1736, 0.5964], ["C", 0.8372, 0.5052, 0.5985], ["C", 0.0021, 0.8361, 0.6016], ["C", 0.0048, 0.3412, 0.5986], ["Si", 0.1669, 0.6675, 0.5558], ["Si", 0.3341, 0.0004, 0.5549], ["Si", 0.1666, 0.1676, 0.5548], ["Si", 0.3335, 0.5011, 0.5549], ["Si", 0.5013, 0.8343, 0.5555], ["Si", 0.5007, 0.3346, 0.5549], ["Si", 0.6683, 0.6684, 0.5561], ["Si", 0.8341, 0.001, 0.5553], ["Si", 0.6676, 0.1678, 0.5548], ["Si", 0.8344, 0.5015, 0.5562], ["Si", 0.9995, 0.8327, 0.557], ["Si", 0.0006, 0.3349, 0.556], ["C", 0.1667, 0.5, 0.5415], ["C", 0.3333, 0.8333, 0.5415], ["C", 0.1667, 1.0, 0.5415], ["C", 0.3333, 0.3333, 0.5415], ["C", 0.5, 0.6667, 0.5415], ["C", 0.5, 0.1667, 0.5415], ["C", 0.6667, 0.5, 0.5415], ["C", 0.8333, 0.8333, 0.5415], ["C", 0.6667, 1.0, 0.5415], ["C", 0.8333, 0.3333, 0.5415], ["C", 0.0, 0.6667, 0.5415], ["C", 0.0, 0.1667, 0.5415], ["Si", 0.1667, 0.5, 0.4992], ["Si", 0.3333, 0.8333, 0.4992], ["Si", 0.1667, 1.0, 0.4992], ["Si", 0.3333, 0.3333, 0.4992], ["Si", 0.5, 0.6667, 0.4992], ["Si", 0.5, 0.1667, 0.4992], ["Si", 0.6667, 0.5, 0.4992], ["Si", 0.8333, 0.8333, 0.4992], ["Si", 0.6667, 1.0, 0.4992], ["Si", 0.8333, 0.3333, 0.4992], ["Si", 0.0, 0.6667, 0.4992], ["Si", 0.0, 0.1667, 0.4992], ["C", 0.1667, 0.6667, 0.4851], ["C", 0.3333, 0.0, 0.4851], ["C", 0.1667, 0.1667, 0.4851], ["C", 0.3333, 0.5, 0.4851], ["C", 0.5, 0.8333, 0.4851], ["C", 0.5, 0.3333, 0.4851], ["C", 0.6667, 0.6667, 0.4851], ["C", 0.8333, 0.0, 0.4851], ["C", 0.6667, 0.1667, 0.4851], ["C", 0.8333, 0.5, 0.4851], ["C", 0.0, 0.8333, 0.4851], ["C", 0.0, 0.3333, 0.4851], ["Si", 0.1667, 0.6667, 0.443], ["Si", 0.3333, 0.0, 0.443], ["Si", 0.1667, 0.1667, 0.443], ["Si", 0.3333, 0.5, 0.443], ["Si", 0.5, 0.8333, 0.443], ["Si", 0.5, 0.3333, 0.443], ["Si", 0.6667, 0.6667, 0.443], ["Si", 0.8333, 0.0, 0.443], ["Si", 0.6667, 0.1667, 0.443], ["Si", 0.8333, 0.5, 0.443], ["Si", 0.0, 0.8333, 0.443], ["Si", 0.0, 0.3333, 0.443], ["C", 1.0, 0.5, 0.4291], ["C", 0.1667, 0.8333, 0.4291], ["C", 0.0, 0.0, 0.4291], ["C", 0.1667, 0.3333, 0.4291], ["C", 0.3333, 0.6667, 0.4291], ["C", 0.3333, 0.1667, 0.4291], ["C", 0.5, 0.5, 0.4291], ["C", 0.6667, 0.8333, 0.4291], ["C", 0.5, 1.0, 0.4291], ["C", 0.6667, 0.3333, 0.4291], ["C", 0.8333, 0.6667, 0.4291], ["C", 0.8333, 0.1667, 0.4291], ["Si", 1.0, 0.5, 0.3868], ["Si", 0.1667, 0.8333, 0.3868], ["Si", 0.0, 0.0, 0.3868], ["Si", 0.1667, 0.3333, 0.3868], ["Si", 0.3333, 0.6667, 0.3868], ["Si", 0.3333, 0.1667, 0.3868], ["Si", 0.5, 0.5, 0.3868], ["Si", 0.6667, 0.8333, 0.3868], ["Si", 0.5, 1.0, 0.3868], ["Si", 0.6667, 0.3333, 0.3868], ["Si", 0.8333, 0.6667, 0.3868], ["Si", 0.8333, 0.1667, 0.3868], ["C", 0.1667, 0.6667, 0.3728], ["C", 0.3333, 0.0, 0.3728], ["C", 0.1667, 0.1667, 0.3728], ["C", 0.3333, 0.5, 0.3728], ["C", 0.5, 0.8333, 0.3728], ["C", 0.5, 0.3333, 0.3728], ["C", 0.6667, 0.6667, 0.3728], ["C", 0.8333, 0.0, 0.3728], ["C", 0.6667, 0.1667, 0.3728], ["C", 0.8333, 0.5, 0.3728], ["C", 0.0, 0.8333, 0.3728], ["C", 0.0, 0.3333, 0.3728], ["H", 0.1667, 0.6667, 0.3489], ["H", 0.3333, 0.0, 0.3489], ["H", 0.1667, 0.1667, 0.3489], ["H", 0.3333, 0.5, 0.3489], ["H", 0.5, 0.8333, 0.3489], ["H", 0.5, 0.3333, 0.3489], ["H", 0.6667, 0.6667, 0.3489], ["H", 0.8333, 0.0, 0.3489], ["H", 0.6667, 0.1667, 0.3489], ["H", 0.8333, 0.5, 0.3489], ["H", 0.0, 0.8333, 0.3489], ["H", 0.0, 0.3333, 0.3489], ["Si", 0.0012, 0.5026, 0.997], ["Si", 0.1689, 0.8352, 0.9998], ["Si", 0.997, 0.0005, 1.0], ["Si", 0.1689, 0.3333, 0.9983], ["Si", 0.3337, 0.6689, 0.9986], ["Si", 0.3332, 0.1656, 0.0007], ["Si", 0.5001, 0.4994, 0.0008], ["Si", 0.6633, 0.8325, 0.9995], ["Si", 0.4979, 0.9966, 0.9997], ["Si", 0.6687, 0.3345, 0.0001], ["Si", 0.832, 0.6675, 0.0014], ["Si", 0.8361, 0.1701, 0.9963], ["C", 0.1665, 0.6674, 0.0131], ["C", 0.3327, 0.0003, 0.0147], ["C", 0.1657, 0.1655, 0.014], ["C", 0.3337, 0.5009, 0.0131], ["C", 0.4996, 0.8327, 0.0144], ["C", 0.5004, 0.3328, 0.0142], ["C", 0.6653, 0.6661, 0.0146], ["C", 0.8312, 0.0012, 0.013], ["C", 0.6676, 0.1665, 0.0125], ["C", 0.8341, 0.501, 0.014], ["C", 0.0004, 0.8344, 0.0136], ["C", 0.0025, 0.3359, 0.0123], ["Si", 0.1665, 0.6665, 0.0555], ["Si", 0.3329, 0.9998, 0.0564], ["Si", 0.166, 0.1663, 0.0561], ["Si", 0.3331, 0.5004, 0.0557], ["Si", 0.5001, 0.8333, 0.0561], ["Si", 0.5002, 0.3332, 0.0564], ["Si", 0.6661, 0.6664, 0.0565], ["Si", 0.8329, 0.001, 0.0555], ["Si", 0.6674, 0.1666, 0.0554], ["Si", 0.8337, 0.4999, 0.056], ["Si", 0.0004, 0.8336, 0.0562], ["Si", 0.0005, 0.3339, 0.055], ["C", 0.1667, 0.5, 0.0701], ["C", 0.3333, 0.8333, 0.0701], ["C", 0.1667, 1.0, 0.0701], ["C", 0.3333, 0.3333, 0.0701], ["C", 0.5, 0.6667, 0.0701], ["C", 0.5, 0.1667, 0.0701], ["C", 0.6667, 0.5, 0.0701], ["C", 0.8333, 0.8333, 0.0701], ["C", 0.6667, 1.0, 0.0701], ["C", 0.8333, 0.3333, 0.0701], ["C", 0.0, 0.6667, 0.0701], ["C", 0.0, 0.1667, 0.0701], ["Si", 0.1667, 0.5, 0.1124], ["Si", 0.3333, 0.8333, 0.1124], ["Si", 0.1667, 1.0, 0.1124], ["Si", 0.3333, 0.3333, 0.1124], ["Si", 0.5, 0.6667, 0.1124], ["Si", 0.5, 0.1667, 0.1124], ["Si", 0.6667, 0.5, 0.1124], ["Si", 0.8333, 0.8333, 0.1124], ["Si", 0.6667, 1.0, 0.1124], ["Si", 0.8333, 0.3333, 0.1124], ["Si", 0.0, 0.6667, 0.1124], ["Si", 0.0, 0.1667, 0.1124], ["C", 0.1667, 0.6667, 0.1265], ["C", 0.3333, 0.0, 0.1265], ["C", 0.1667, 0.1667, 0.1265], ["C", 0.3333, 0.5, 0.1265], ["C", 0.5, 0.8333, 0.1265], ["C", 0.5, 0.3333, 0.1265], ["C", 0.6667, 0.6667, 0.1265], ["C", 0.8333, 0.0, 0.1265], ["C", 0.6667, 0.1667, 0.1265], ["C", 0.8333, 0.5, 0.1265], ["C", 0.0, 0.8333, 0.1265], ["C", 0.0, 0.3333, 0.1265], ["Si", 0.1667, 0.6667, 0.1686], ["Si", 0.3333, 0.0, 0.1686], ["Si", 0.1667, 0.1667, 0.1686], ["Si", 0.3333, 0.5, 0.1686], ["Si", 0.5, 0.8333, 0.1686], ["Si", 0.5, 0.3333, 0.1686], ["Si", 0.6667, 0.6667, 0.1686], ["Si", 0.8333, 0.0, 0.1686], ["Si", 0.6667, 0.1667, 0.1686], ["Si", 0.8333, 0.5, 0.1686], ["Si", 0.0, 0.8333, 0.1686], ["Si", 0.0, 0.3333, 0.1686], ["C", 1.0, 0.5, 0.1825], ["C", 0.1667, 0.8333, 0.1825], ["C", 0.0, 0.0, 0.1825], ["C", 0.1667, 0.3333, 0.1825], ["C", 0.3333, 0.6667, 0.1825], ["C", 0.3333, 0.1667, 0.1825], ["C", 0.5, 0.5, 0.1825], ["C", 0.6667, 0.8333, 0.1825], ["C", 0.5, 1.0, 0.1825], ["C", 0.6667, 0.3333, 0.1825], ["C", 0.8333, 0.6667, 0.1825], ["C", 0.8333, 0.1667, 0.1825], ["Si", 1.0, 0.5, 0.2248], ["Si", 0.1667, 0.8333, 0.2248], ["Si", 0.0, 0.0, 0.2248], ["Si", 0.1667, 0.3333, 0.2248], ["Si", 0.3333, 0.6667, 0.2248], ["Si", 0.3333, 0.1667, 0.2248], ["Si", 0.5, 0.5, 0.2248], ["Si", 0.6667, 0.8333, 0.2248], ["Si", 0.5, 1.0, 0.2248], ["Si", 0.6667, 0.3333, 0.2248], ["Si", 0.8333, 0.6667, 0.2248], ["Si", 0.8333, 0.1667, 0.2248], ["C", 0.1667, 0.6667, 0.2388], ["C", 0.3333, 0.0, 0.2388], ["C", 0.1667, 0.1667, 0.2388], ["C", 0.3333, 0.5, 0.2388], ["C", 0.5, 0.8333, 0.2388], ["C", 0.5, 0.3333, 0.2388], ["C", 0.6667, 0.6667, 0.2388], ["C", 0.8333, 0.0, 0.2388], ["C", 0.6667, 0.1667, 0.2388], ["C", 0.8333, 0.5, 0.2388], ["C", 0.0, 0.8333, 0.2388], ["C", 0.0, 0.3333, 0.2388], ["H", 0.1667, 0.6667, 0.2627], ["H", 0.3333, 0.0, 0.2627], ["H", 0.1667, 0.1667, 0.2627], ["H", 0.3333, 0.5, 0.2627], ["H", 0.5, 0.8333, 0.2627], ["H", 0.5, 0.3333, 0.2627], ["H", 0.6667, 0.6667, 0.2627], ["H", 0.8333, 0.0, 0.2627], ["H", 0.6667, 0.1667, 0.2627], ["H", 0.8333, 0.5, 0.2627], ["H", 0.0, 0.8333, 0.2627], ["H", 0.0, 0.3333, 0.2627], ["Si", 0.9141, 0.9129, 0.7751], ["Al", 0.9594, 0.4758, 0.692], ["N", 0.9879, 0.991, 0.9601], ["Al", 0.1649, 0.7347, 0.8875], ["Al", 0.8627, 0.5957, 0.7551], ["N", 0.3501, 0.3195, 0.9086], ["N", 0.3479, 0.4796, 0.8507], ["N", 0.5863, 0.3325, 0.8645], ["N", 0.386, 0.2569, 0.7496], ["Si", 0.1933, 0.1965, 0.8913], ["N", 0.1727, 0.8386, 0.9596], ["Si", 0.478, 0.8134, 0.8168], ["N", 0.8537, 0.1892, 0.9582], ["N", 0.4588, 0.7999, 0.8545], ["N", 0.6861, 0.1065, 0.8676], ["Al", 0.8952, 0.2205, 0.7236], ["Si", 0.0567, 0.5986, 0.8402], ["N", 0.7521, 0.255, 0.7012], ["Si", 0.9812, 0.8741, 0.8926], ["Si", 0.0045, 0.3456, 0.8795], ["Si", 0.4673, 0.997, 0.7232], ["Si", 0.3451, 0.5051, 0.6643], ["N", 0.3515, 0.5291, 0.7016], ["N", 0.2951, 0.9028, 0.7383], ["N", 0.6849, 0.5141, 0.9107], ["N", 0.8247, 0.6715, 0.9613], ["N", 0.0085, 0.0492, 0.6494], ["N", 0.0698, 0.5291, 0.8063], ["N", 0.5065, 0.677, 0.8004], ["Si", 0.5316, 0.3865, 0.7701], ["Al", 0.7027, 0.8852, 0.7188], ["Si", 0.0472, 0.0189, 0.7156], ["N", 0.2017, 0.1687, 0.6999], ["Si", 0.6606, 0.2357, 0.8858], ["Si", 0.7746, 0.0297, 0.7864], ["Si", 0.36, 0.9735, 0.7727], ["N", 0.5424, 0.3963, 0.6993], ["Si", 0.3592, 0.0297, 0.6632], ["Al", 0.3477, 0.5096, 0.7769], ["N", 0.172, 0.6709, 0.7017], ["Al", 0.8392, 0.5375, 0.8883], ["N", 0.6967, 0.4009, 0.7592], ["N", 0.1365, 0.0246, 0.9053], ["N", 0.8191, 0.7214, 0.7839], ["Al", 0.1677, 0.0059, 0.9448], ["N", 0.4749, 0.989, 0.9623], ["Si", 0.2113, 0.3351, 0.8333], ["N", 0.5328, 0.0792, 0.7576], ["Si", 0.8203, 0.8392, 0.947], ["N", 0.7346, 0.8875, 0.7608], ["N", 0.2234, 0.8541, 0.651], ["Si", 0.3808, 0.2272, 0.7121], ["N", 0.5173, 0.0276, 0.6503], ["N", 0.8873, 0.0447, 0.7038], ["N", 0.3452, 0.6867, 0.9606], ["N", 0.7389, 0.2718, 0.8141], ["Si", 0.851, 0.034, 0.6644], ["N", 0.3463, 0.6715, 0.651], ["N", 0.6634, 0.8146, 0.9613], ["Al", 0.8501, 0.7077, 0.6923], ["N", 0.255, 0.583, 0.756], ["Si", 0.6872, 0.1981, 0.6657], ["N", 0.5511, 0.9141, 0.7065], ["Al", 0.8439, 0.3432, 0.9423], ["Al", 0.4924, 0.6677, 0.9431], ["Al", 0.519, 0.4608, 0.8891], ["N", 0.1525, 0.7759, 0.8482], ["N", 0.6549, 0.3279, 0.6488], ["N", 0.118, 0.5371, 0.8727], ["Al", 0.3524, 0.6258, 0.8749], ["N", 0.3112, 0.1476, 0.647], ["Al", 0.6965, 0.3806, 0.7174], ["N", 0.2339, 0.3285, 0.7953], ["N", 0.2156, 0.1877, 0.8513], ["N", 0.6983, 0.7203, 0.7085], ["N", 0.8237, 0.1731, 0.65], ["N", 0.4236, 0.0983, 0.6979], ["Si", 0.1742, 0.6523, 0.7787], ["N", 0.1845, 0.3195, 0.9602], ["Al", 0.2237, 0.1634, 0.7753], ["N", 0.6661, 0.6442, 0.853], ["N", 0.9866, 0.5118, 0.959], ["Si", 0.2089, 0.5362, 0.7198], ["Al", 0.5044, 0.1576, 0.9451], ["Si", 0.6274, 0.1064, 0.8332], ["Al", 0.4161, 0.2143, 0.84], ["Al", 0.9454, 0.3265, 0.8065], ["N", 0.6939, 0.8795, 0.6511], ["N", 0.0527, 0.2377, 0.9001], ["N", 0.6281, 0.9816, 0.8086], ["N", 0.8577, 0.5563, 0.7119], ["N", 0.4929, 0.5009, 0.6485], ["N", 0.4444, 0.0545, 0.8416], ["Si", 0.1298, 0.7822, 0.7251], ["Al", 0.847, 0.7221, 0.8362], ["N", 0.0544, 0.0311, 0.7535], ["N", 0.0319, 0.8536, 0.7064], ["N", 0.8231, 0.8486, 0.9094], ["N", 0.8485, 0.361, 0.8977], ["N", 0.2748, 0.0411, 0.7951], ["Si", 0.6455, 0.7077, 0.7752], ["Al", 0.6639, 0.7542, 0.8843], ["Si", 0.6705, 0.5034, 0.9471], ["N", 0.9102, 0.0135, 0.8042], ["N", 0.9512, 0.8926, 0.856], ["N", 0.0584, 0.6876, 0.7583], ["Al", 0.2727, 0.9181, 0.825], ["Al", 0.5124, 0.547, 0.8291], ["Al", 0.5237, 0.8559, 0.6676], ["N", 0.3343, 0.8227, 0.9075], ["N", 0.5224, 0.1276, 0.9074], ["Al", 0.009, 0.1868, 0.9414], ["N", 0.5012, 0.4902, 0.9602], ["N", 0.7879, 0.6259, 0.654], ["N", 0.3375, 0.1708, 0.9607], ["Al", 0.6926, 0.2324, 0.7733], ["N", 0.0452, 0.391, 0.7132], ["N", 0.0185, 0.2745, 0.8413], ["Al", 0.5289, 0.5589, 0.7157], ["Al", 0.9975, 0.0688, 0.8409], ["Si", 0.6242, 0.4663, 0.6631], ["N", 0.8507, 0.1993, 0.7679], ["Si", 0.1796, 0.1813, 0.6625], ["Al", 0.6985, 0.4094, 0.831], ["Si", 0.1884, 0.6864, 0.664], ["N", 0.2006, 0.3455, 0.6497], ["Si", 0.3406, 0.834, 0.9456], ["N", 0.3287, 0.8159, 0.7958], ["N", 0.0311, 0.5386, 0.652], ["Al", 0.9992, 0.677, 0.945], ["Si", 0.3382, 0.3292, 0.9462], ["N", 0.995, 0.7164, 0.9041], ["N", 0.5287, 0.5429, 0.7575], ["Al", 0.479, 0.9657, 0.8809], ["N", 0.4909, 0.6341, 0.9029], ["N", 0.6676, 0.3427, 0.9601], ["N", 0.8752, 0.5619, 0.8452], ["N", 0.5313, 0.3905, 0.8093]]}, "structure_after_r2scan": {"lattice_angstrom": [[9.228, 5.328, 0.0], [-9.228, 5.328, 0.0], [0.0, 0.0, 44.807]], "sites_fractional": [["Si", 0.0019, 0.5041, 0.6141], ["Si", 0.1744, 0.8381, 0.6128], ["Si", 0.0017, 0.0056, 0.6116], ["Si", 0.1694, 0.3353, 0.6114], ["Si", 0.3367, 0.6693, 0.6105], ["Si", 0.3326, 0.1673, 0.6094], ["Si", 0.4996, 0.5032, 0.6103], ["Si", 0.6745, 0.8399, 0.6131], ["Si", 0.5056, 0.0057, 0.6104], ["Si", 0.6665, 0.3333, 0.6105], ["Si", 0.8249, 0.6584, 0.6167], ["Si", 0.8349, 0.1702, 0.6114], ["C", 0.1687, 0.6693, 0.5981], ["C", 0.3372, 0.0023, 0.5966], ["C", 0.1674, 0.1689, 0.5963], ["C", 0.3336, 0.5027, 0.5969], ["C", 0.504, 0.8364, 0.5984], ["C", 0.5007, 0.3358, 0.5969], ["C", 0.6689, 0.6702, 0.5985], ["C", 0.8361, 0.0035, 0.597], ["C", 0.6696, 0.1695, 0.5966], ["C", 0.8346, 0.5011, 0.5986], ["C", 0.9996, 0.8322, 0.6018], ["C", 0.0023, 0.337, 0.5988], ["Si", 0.1666, 0.6669, 0.5557], ["Si", 0.3339, 1.0, 0.5549], ["Si", 0.1663, 0.1671, 0.5549], ["Si", 0.3331, 0.5004, 0.555], ["Si", 0.5009, 0.8337, 0.5556], ["Si", 0.5003, 0.3339, 0.555], ["Si", 0.6678, 0.6677, 0.5561], ["Si", 0.8338, 0.0004, 0.5554], ["Si", 0.6673, 0.1673, 0.5549], ["Si", 0.8339, 0.5007, 0.5562], ["Si", 0.9991, 0.832, 0.557], ["Si", 0.0003, 0.334, 0.556], ["C", 0.1667, 0.5, 0.5415], ["C", 0.3333, 0.8333, 0.5415], ["C", 0.1667, 1.0, 0.5415], ["C", 0.3333, 0.3333, 0.5415], ["C", 0.5, 0.6667, 0.5415], ["C", 0.5, 0.1667, 0.5415], ["C", 0.6667, 0.5, 0.5415], ["C", 0.8333, 0.8333, 0.5415], ["C", 0.6667, 1.0, 0.5415], ["C", 0.8333, 0.3333, 0.5415], ["C", 0.0, 0.6667, 0.5415], ["C", 0.0, 0.1667, 0.5415], ["Si", 0.1667, 0.5, 0.4992], ["Si", 0.3333, 0.8333, 0.4992], ["Si", 0.1667, 1.0, 0.4992], ["Si", 0.3333, 0.3333, 0.4992], ["Si", 0.5, 0.6667, 0.4992], ["Si", 0.5, 0.1667, 0.4992], ["Si", 0.6667, 0.5, 0.4992], ["Si", 0.8333, 0.8333, 0.4992], ["Si", 0.6667, 1.0, 0.4992], ["Si", 0.8333, 0.3333, 0.4992], ["Si", 0.0, 0.6667, 0.4992], ["Si", 0.0, 0.1667, 0.4992], ["C", 0.1667, 0.6667, 0.4851], ["C", 0.3333, 0.0, 0.4851], ["C", 0.1667, 0.1667, 0.4851], ["C", 0.3333, 0.5, 0.4851], ["C", 0.5, 0.8333, 0.4851], ["C", 0.5, 0.3333, 0.4851], ["C", 0.6667, 0.6667, 0.4851], ["C", 0.8333, 0.0, 0.4851], ["C", 0.6667, 0.1667, 0.4851], ["C", 0.8333, 0.5, 0.4851], ["C", 0.0, 0.8333, 0.4851], ["C", 0.0, 0.3333, 0.4851], ["Si", 0.1667, 0.6667, 0.443], ["Si", 0.3333, 0.0, 0.443], ["Si", 0.1667, 0.1667, 0.443], ["Si", 0.3333, 0.5, 0.443], ["Si", 0.5, 0.8333, 0.443], ["Si", 0.5, 0.3333, 0.443], ["Si", 0.6667, 0.6667, 0.443], ["Si", 0.8333, 0.0, 0.443], ["Si", 0.6667, 0.1667, 0.443], ["Si", 0.8333, 0.5, 0.443], ["Si", 0.0, 0.8333, 0.443], ["Si", 0.0, 0.3333, 0.443], ["C", 1.0, 0.5, 0.4291], ["C", 0.1667, 0.8333, 0.4291], ["C", 0.0, 0.0, 0.4291], ["C", 0.1667, 0.3333, 0.4291], ["C", 0.3333, 0.6667, 0.4291], ["C", 0.3333, 0.1667, 0.4291], ["C", 0.5, 0.5, 0.4291], ["C", 0.6667, 0.8333, 0.4291], ["C", 0.5, 1.0, 0.4291], ["C", 0.6667, 0.3333, 0.4291], ["C", 0.8333, 0.6667, 0.4291], ["C", 0.8333, 0.1667, 0.4291], ["Si", 1.0, 0.5, 0.3868], ["Si", 0.1667, 0.8333, 0.3868], ["Si", 0.0, 0.0, 0.3868], ["Si", 0.1667, 0.3333, 0.3868], ["Si", 0.3333, 0.6667, 0.3868], ["Si", 0.3333, 0.1667, 0.3868], ["Si", 0.5, 0.5, 0.3868], ["Si", 0.6667, 0.8333, 0.3868], ["Si", 0.5, 1.0, 0.3868], ["Si", 0.6667, 0.3333, 0.3868], ["Si", 0.8333, 0.6667, 0.3868], ["Si", 0.8333, 0.1667, 0.3868], ["C", 0.1667, 0.6667, 0.3728], ["C", 0.3333, 0.0, 0.3728], ["C", 0.1667, 0.1667, 0.3728], ["C", 0.3333, 0.5, 0.3728], ["C", 0.5, 0.8333, 0.3728], ["C", 0.5, 0.3333, 0.3728], ["C", 0.6667, 0.6667, 0.3728], ["C", 0.8333, 0.0, 0.3728], ["C", 0.6667, 0.1667, 0.3728], ["C", 0.8333, 0.5, 0.3728], ["C", 0.0, 0.8333, 0.3728], ["C", 0.0, 0.3333, 0.3728], ["H", 0.1667, 0.6667, 0.3489], ["H", 0.3333, 0.0, 0.3489], ["H", 0.1667, 0.1667, 0.3489], ["H", 0.3333, 0.5, 0.3489], ["H", 0.5, 0.8333, 0.3489], ["H", 0.5, 0.3333, 0.3489], ["H", 0.6667, 0.6667, 0.3489], ["H", 0.8333, 0.0, 0.3489], ["H", 0.6667, 0.1667, 0.3489], ["H", 0.8333, 0.5, 0.3489], ["H", 0.0, 0.8333, 0.3489], ["H", 0.0, 0.3333, 0.3489], ["Si", 0.9988, 0.4999, 0.9974], ["Si", 0.1671, 0.8326, 0.0003], ["Si", 0.9946, 0.9974, 0.0003], ["Si", 0.1674, 0.3308, 0.9986], ["Si", 0.3324, 0.6668, 0.999], ["Si", 0.3312, 0.1631, 0.0011], ["Si", 0.4981, 0.4968, 0.0011], ["Si", 0.6615, 0.83, 0.9996], ["Si", 0.4955, 0.9936, 0.0001], ["Si", 0.6663, 0.3314, 0.0006], ["Si", 0.8298, 0.6648, 0.0017], ["Si", 0.8345, 0.1678, 0.9968], ["C", 0.165, 0.6652, 0.0133], ["C", 0.331, 0.9984, 0.0149], ["C", 0.1638, 0.1631, 0.014], ["C", 0.3323, 0.4988, 0.0132], ["C", 0.4983, 0.8305, 0.0146], ["C", 0.4985, 0.3307, 0.0143], ["C", 0.6636, 0.6639, 0.0147], ["C", 0.8296, 0.999, 0.0131], ["C", 0.6658, 0.1641, 0.0127], ["C", 0.8321, 0.4986, 0.0141], ["C", 0.9987, 0.832, 0.0138], ["C", 0.0012, 0.3339, 0.0125], ["Si", 0.1663, 0.666, 0.0557], ["Si", 0.3326, 0.9995, 0.0565], ["Si", 0.1656, 0.1657, 0.0561], ["Si", 0.3329, 0.5, 0.0558], ["Si", 0.5, 0.833, 0.0562], ["Si", 0.4998, 0.3328, 0.0565], ["Si", 0.6657, 0.6659, 0.0565], ["Si", 0.8324, 0.0004, 0.0556], ["Si", 0.667, 0.1661, 0.0555], ["Si", 0.8333, 0.4995, 0.0561], ["Si", 0.0001, 0.8332, 0.0562], ["Si", 0.0005, 0.3338, 0.0551], ["C", 0.1667, 0.5, 0.0701], ["C", 0.3333, 0.8333, 0.0701], ["C", 0.1667, 1.0, 0.0701], ["C", 0.3333, 0.3333, 0.0701], ["C", 0.5, 0.6667, 0.0701], ["C", 0.5, 0.1667, 0.0701], ["C", 0.6667, 0.5, 0.0701], ["C", 0.8333, 0.8333, 0.0701], ["C", 0.6667, 1.0, 0.0701], ["C", 0.8333, 0.3333, 0.0701], ["C", 0.0, 0.6667, 0.0701], ["C", 0.0, 0.1667, 0.0701], ["Si", 0.1667, 0.5, 0.1124], ["Si", 0.3333, 0.8333, 0.1124], ["Si", 0.1667, 1.0, 0.1124], ["Si", 0.3333, 0.3333, 0.1124], ["Si", 0.5, 0.6667, 0.1124], ["Si", 0.5, 0.1667, 0.1124], ["Si", 0.6667, 0.5, 0.1124], ["Si", 0.8333, 0.8333, 0.1124], ["Si", 0.6667, 1.0, 0.1124], ["Si", 0.8333, 0.3333, 0.1124], ["Si", 0.0, 0.6667, 0.1124], ["Si", 0.0, 0.1667, 0.1124], ["C", 0.1667, 0.6667, 0.1265], ["C", 0.3333, 0.0, 0.1265], ["C", 0.1667, 0.1667, 0.1265], ["C", 0.3333, 0.5, 0.1265], ["C", 0.5, 0.8333, 0.1265], ["C", 0.5, 0.3333, 0.1265], ["C", 0.6667, 0.6667, 0.1265], ["C", 0.8333, 0.0, 0.1265], ["C", 0.6667, 0.1667, 0.1265], ["C", 0.8333, 0.5, 0.1265], ["C", 0.0, 0.8333, 0.1265], ["C", 0.0, 0.3333, 0.1265], ["Si", 0.1667, 0.6667, 0.1686], ["Si", 0.3333, 0.0, 0.1686], ["Si", 0.1667, 0.1667, 0.1686], ["Si", 0.3333, 0.5, 0.1686], ["Si", 0.5, 0.8333, 0.1686], ["Si", 0.5, 0.3333, 0.1686], ["Si", 0.6667, 0.6667, 0.1686], ["Si", 0.8333, 0.0, 0.1686], ["Si", 0.6667, 0.1667, 0.1686], ["Si", 0.8333, 0.5, 0.1686], ["Si", 0.0, 0.8333, 0.1686], ["Si", 0.0, 0.3333, 0.1686], ["C", 1.0, 0.5, 0.1825], ["C", 0.1667, 0.8333, 0.1825], ["C", 0.0, 0.0, 0.1825], ["C", 0.1667, 0.3333, 0.1825], ["C", 0.3333, 0.6667, 0.1825], ["C", 0.3333, 0.1667, 0.1825], ["C", 0.5, 0.5, 0.1825], ["C", 0.6667, 0.8333, 0.1825], ["C", 0.5, 1.0, 0.1825], ["C", 0.6667, 0.3333, 0.1825], ["C", 0.8333, 0.6667, 0.1825], ["C", 0.8333, 0.1667, 0.1825], ["Si", 1.0, 0.5, 0.2248], ["Si", 0.1667, 0.8333, 0.2248], ["Si", 0.0, 0.0, 0.2248], ["Si", 0.1667, 0.3333, 0.2248], ["Si", 0.3333, 0.6667, 0.2248], ["Si", 0.3333, 0.1667, 0.2248], ["Si", 0.5, 0.5, 0.2248], ["Si", 0.6667, 0.8333, 0.2248], ["Si", 0.5, 1.0, 0.2248], ["Si", 0.6667, 0.3333, 0.2248], ["Si", 0.8333, 0.6667, 0.2248], ["Si", 0.8333, 0.1667, 0.2248], ["C", 0.1667, 0.6667, 0.2388], ["C", 0.3333, 0.0, 0.2388], ["C", 0.1667, 0.1667, 0.2388], ["C", 0.3333, 0.5, 0.2388], ["C", 0.5, 0.8333, 0.2388], ["C", 0.5, 0.3333, 0.2388], ["C", 0.6667, 0.6667, 0.2388], ["C", 0.8333, 0.0, 0.2388], ["C", 0.6667, 0.1667, 0.2388], ["C", 0.8333, 0.5, 0.2388], ["C", 0.0, 0.8333, 0.2388], ["C", 0.0, 0.3333, 0.2388], ["H", 0.1667, 0.6667, 0.2627], ["H", 0.3333, 0.0, 0.2627], ["H", 0.1667, 0.1667, 0.2627], ["H", 0.3333, 0.5, 0.2627], ["H", 0.5, 0.8333, 0.2627], ["H", 0.5, 0.3333, 0.2627], ["H", 0.6667, 0.6667, 0.2627], ["H", 0.8333, 0.0, 0.2627], ["H", 0.6667, 0.1667, 0.2627], ["H", 0.8333, 0.5, 0.2627], ["H", 0.0, 0.8333, 0.2627], ["H", 0.0, 0.3333, 0.2627], ["Si", 0.9041, 0.8997, 0.7753], ["Al", 0.9586, 0.4713, 0.6922], ["N", 0.9844, 0.9861, 0.9603], ["Al", 0.1599, 0.7237, 0.8875], ["Al", 0.8538, 0.5824, 0.7553], ["N", 0.346, 0.3118, 0.9086], ["N", 0.3397, 0.4678, 0.8504], ["N", 0.5809, 0.3219, 0.8651], ["N", 0.3771, 0.2441, 0.7499], ["Si", 0.188, 0.1876, 0.8915], ["N", 0.1694, 0.8342, 0.96], ["Si", 0.4698, 0.8002, 0.8169], ["N", 0.8514, 0.1853, 0.9586], ["N", 0.4509, 0.7883, 0.8545], ["N", 0.6798, 0.0962, 0.8676], ["Al", 0.8852, 0.2079, 0.7237], ["Si", 0.0505, 0.5868, 0.8404], ["N", 0.7407, 0.239, 0.7019], ["Si", 0.9771, 0.8647, 0.8927], ["Si", 0.9988, 0.3343, 0.8796], ["Si", 0.4593, 0.9846, 0.7234], ["Si", 0.3404, 0.497, 0.6644], ["N", 0.3441, 0.5167, 0.7019], ["N", 0.2869, 0.8875, 0.7381], ["N", 0.6827, 0.5061, 0.9112], ["N", 0.8214, 0.6672, 0.9615], ["N", 0.0033, 0.0423, 0.6497], ["N", 0.0634, 0.5152, 0.8067], ["N", 0.4987, 0.6639, 0.8006], ["Si", 0.5226, 0.373, 0.7705], ["Al", 0.6939, 0.8715, 0.7187], ["Si", 0.0388, 0.0061, 0.7158], ["N", 0.1933, 0.1568, 0.7003], ["Si", 0.6556, 0.2253, 0.8861], ["Si", 0.7651, 0.0166, 0.7865], ["Si", 0.3492, 0.9573, 0.7726], ["N", 0.5345, 0.3839, 0.6996], ["Si", 0.3533, 0.0208, 0.6633], ["Al", 0.3391, 0.4952, 0.7772], ["N", 0.1636, 0.6571, 0.7019], ["Al", 0.8355, 0.5277, 0.8886], ["N", 0.6876, 0.3876, 0.7594], ["N", 0.1321, 0.016, 0.9056], ["N", 0.8099, 0.7078, 0.7843], ["Al", 0.1641, 0.0008, 0.9452], ["N", 0.4703, 0.9834, 0.9628], ["Si", 0.2034, 0.3229, 0.8333], ["N", 0.5226, 0.0647, 0.7579], ["Si", 0.8169, 0.8336, 0.9471], ["N", 0.7251, 0.8742, 0.761], ["N", 0.2201, 0.8459, 0.6513], ["Si", 0.3725, 0.2151, 0.7124], ["N", 0.5129, 0.0208, 0.6506], ["N", 0.8788, 0.032, 0.7042], ["N", 0.3428, 0.6822, 0.9608], ["N", 0.7304, 0.259, 0.8142], ["Si", 0.8455, 0.0255, 0.6646], ["N", 0.3421, 0.6639, 0.6513], ["N", 0.6602, 0.8094, 0.9614], ["Al", 0.8421, 0.695, 0.6929], ["N", 0.2479, 0.5701, 0.7563], ["Si", 0.6808, 0.1887, 0.6659], ["N", 0.5415, 0.8994, 0.7067], ["Al", 0.8403, 0.3375, 0.9426], ["Al", 0.4887, 0.6618, 0.943], ["Al", 0.5179, 0.4511, 0.8889], ["N", 0.1454, 0.7638, 0.8483], ["N", 0.6501, 0.3201, 0.6493], ["N", 0.1128, 0.5264, 0.8729], ["Al", 0.3469, 0.6135, 0.8746], ["N", 0.3056, 0.1391, 0.6474], ["Al", 0.6886, 0.3672, 0.7175], ["N", 0.2258, 0.3142, 0.7954], ["N", 0.2084, 0.1764, 0.8516], ["N", 0.6904, 0.7062, 0.7095], ["N", 0.8173, 0.1642, 0.6503], ["N", 0.4144, 0.086, 0.6984], ["Si", 0.1657, 0.6384, 0.7789], ["N", 0.1822, 0.3145, 0.9604], ["Al", 0.2147, 0.148, 0.7755], ["N", 0.6585, 0.6303, 0.8536], ["N", 0.9823, 0.507, 0.9593], ["Si", 0.2014, 0.5227, 0.72], ["Al", 0.501, 0.1521, 0.9455], ["Si", 0.6191, 0.0939, 0.8333], ["Al", 0.41, 0.2041, 0.841], ["Al", 0.9369, 0.3129, 0.8066], ["N", 0.6889, 0.8715, 0.6514], ["N", 0.049, 0.2297, 0.9006], ["N", 0.6193, 0.9685, 0.8088], ["N", 0.8501, 0.5432, 0.7122], ["N", 0.4887, 0.494, 0.649], ["N", 0.4365, 0.0435, 0.842], ["Si", 0.1207, 0.7682, 0.7254], ["Al", 0.8394, 0.709, 0.8366], ["N", 0.0447, 0.0169, 0.7537], ["N", 0.0235, 0.8406, 0.7069], ["N", 0.8192, 0.8397, 0.9096], ["N", 0.8436, 0.3507, 0.8979], ["N", 0.2623, 0.0224, 0.7948], ["Si", 0.637, 0.694, 0.7753], ["Al", 0.6595, 0.7432, 0.8846], ["Si", 0.6672, 0.4976, 0.9474], ["N", 0.9, 0.9997, 0.8045], ["N", 0.9449, 0.8805, 0.856], ["N", 0.0494, 0.6734, 0.7586], ["Al", 0.2663, 0.9051, 0.8251], ["Al", 0.5056, 0.5348, 0.8294], ["Al", 0.5185, 0.8487, 0.6673], ["N", 0.328, 0.816, 0.9079], ["N", 0.5208, 0.1177, 0.9082], ["Al", 0.0055, 0.1814, 0.9418], ["N", 0.4983, 0.4854, 0.9604], ["N", 0.7823, 0.6174, 0.6542], ["N", 0.3349, 0.1667, 0.961], ["Al", 0.683, 0.2181, 0.7735], ["N", 0.0363, 0.3788, 0.7137], ["N", 0.0111, 0.262, 0.8417], ["Al", 0.5204, 0.5453, 0.716], ["Al", 0.9916, 0.0559, 0.8406], ["Si", 0.6185, 0.4575, 0.6634], ["N", 0.8418, 0.1864, 0.7681], ["Si", 0.1741, 0.173, 0.6627], ["Al", 0.6913, 0.3964, 0.8313], ["Si", 0.1841, 0.6777, 0.664], ["N", 0.1968, 0.3379, 0.65], ["Si", 0.3369, 0.8291, 0.9459], ["N", 0.3207, 0.8016, 0.7959], ["N", 0.027, 0.5315, 0.6521], ["Al", 0.9961, 0.672, 0.9453], ["Si", 0.3352, 0.3241, 0.9461], ["N", 0.9913, 0.7079, 0.9043], ["N", 0.5193, 0.5287, 0.7578], ["Al", 0.4729, 0.9557, 0.8812], ["N", 0.4858, 0.6245, 0.903], ["N", 0.664, 0.3375, 0.9606], ["N", 0.8684, 0.5489, 0.8455], ["N", 0.524, 0.378, 0.8098]]}, "definitions": "The barrier for holes is the channel's valence edge less the insulator's, and that for electrons is the insulator's conduction edge less the channel's. By our own rule, the glass's valence edge passes over one filled level for every 20 anions, which in oxides usually puts it 0.2 to 0.7 eV under the highest, and with nitrogen can put it further. Its conduction edge passes over up to as many empty levels that are spread over fewer than ten atoms.", "run_times": ["r²SCAN and HSE06 on the channel's crystal (8 atoms): 8 s on 16 vCPUs (Intel Xeon).", "melt, quench and vibrations of the glass with PET-MAD, 6 runs (130 atoms): 1,259 to 3,785 s each on 4 vCPUs (AMD EPYC, Intel Xeon).", "r²SCAN relaxation of the glass in the DFT code, 5 runs (130 atoms): 117 to 394 s each on 16 vCPUs (AMD EPYC, Intel Xeon).", "levels of the glass in the DFT code, once with HSE06 and twice with dielectric-dependent PBE0, 5 runs (130 atoms): 137 to 277 s each on 16 vCPUs (AMD EPYC, Intel Xeon).", "r²SCAN relaxation of the glass in the DFT code, with no result: 255 s on 16 vCPUs (Intel Xeon).", "melt and quench of the insulator on the channel with PET-MAD, 10 runs (306 atoms): 851 to 1,942 s each on 16 vCPUs (AMD EPYC, Intel Xeon).", "r²SCAN relaxation of the stack in the DFT code, 10 runs (402 atoms): 151 to 547 s each on 16 vCPUs (AMD EPYC, Intel Xeon)."]}